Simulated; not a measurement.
{"series": "Selective deposition: InCp [(cyclopentadienyl)indium] on a layer of each inhibitor on amorphous HfO₂ with 6.7 OH per nm²", "what_changes": "the inhibitor", "about": "These values are gathered from the members' own records, and the series may have further members that aren't given here. A pair of members is compared in the methods that have both. The methods disagree on it if two put it in opposite orders, each by more than any stated margin, and it's otherwise too close to tell if one is within that margin. Signs are counted likewise. A percentage is null where the mean size is within the margin. Agreement between methods doesn't show that they're right.", "quantities": [{"quantity": "the whole precursor's adsorption energy on the full layer, in eV", "methods_and_checks": ["Plane-wave PAW DFT on slabs in the DFT code. Learned potentials proposed the structures, r²SCAN+rVV10 converged them, and any other method is a single point on those. Energies have no zero-point terms. Each member has the fastest of its searched reactions, by transition-state theory at 250 °C and 10 Pa, so the sort can change along the series. A product can fall back until its by-product leaves, or until a further step uses it up, which is assumed to take a second. An H atom that splits off an arriving molecule on a metal is assumed not to return. The layer is one packing in a small periodic cell, on an ideal slab, and a missing molecule repeats in every cell. A real layer has a range of gaps, and boundaries and dirt, and can spread aside to make room. A co-reactant can also change it, as by hydrolysing a silane's remaining ligands. So these numbers don't say whether a real film grows. No barrier in a layer has been checked against a measurement. Forty cases on layers were searched again, from another seed and with twice the effort. In r²SCAN+rVV10, 76 bound states moved by 0.06 eV on average (5% of the binding), and three were lower by 0.2 to 0.9 eV. 126 reactions' tops moved by 0.15 eV (13% of their mean distance from the gas's level): 12 were lower by 0.2 to 1.3 eV, and 14 higher by 0.2 to 1.0. So the fastest rate at 250 °C moved over a hundredfold on 17 of 75 faces. Both searches share their potentials and their rules for sites, and can miss the same path. These are calculated steps on ideal slabs, and no forecast of whether or where a film grows, even where the methods agree. A rule that we built on such steps called 22 of 50 published cases of selective deposition rightly (44%), where always saying “no selectivity” gets 25."], "members": [{"member": "BuSH [butanethiol]", "r²SCAN+rVV10": -0.51, "rev-vdW-DF2": -0.4, "optB88-vdW": -0.61, "HSE06-D3(BJ)": -0.54, "ωB97M-V": -0.61}, {"member": "SiMe₃(NMe₂) [(dimethylamino)trimethylsilane]", "r²SCAN+rVV10": -0.67, "rev-vdW-DF2": -0.54, "optB88-vdW": -0.81, "HSE06-D3(BJ)": -0.75, "ωB97M-V": -0.77}, {"member": "aniline", "r²SCAN+rVV10": -0.49, "rev-vdW-DF2": -0.41, "optB88-vdW": -0.57, "HSE06-D3(BJ)": -0.51, "ωB97M-V": -0.55}], "agreement": {"margin": 0.1, "all methods": {"on_each_member's_sign": {"agree": 3, "disagree": 0}, "on_each_pair's_order": {"agree": 2, "disagree": 0, "too_close_to_tell": 1}}, "rev-vdW-DF2 against r²SCAN+rVV10": {"on_each_member's_sign": {"agree": 3, "disagree": 0}, "on_each_pair's_order": {"agree": 2, "disagree": 0, "too_close_to_tell": 1}, "mean_difference": 0.107, "mean_absolute_difference_as_percent_of_the_mean_size": 19.2, "mean_absolute_difference_in_changes_between_members_as_percent_of_their_mean_size": 27.8}, "optB88-vdW against r²SCAN+rVV10": {"on_each_member's_sign": {"agree": 3, "disagree": 0}, "on_each_pair's_order": {"agree": 2, "disagree": 0, "too_close_to_tell": 1}, "mean_difference": -0.107, "mean_absolute_difference_as_percent_of_the_mean_size": 19.2, "mean_absolute_difference_in_changes_between_members_as_percent_of_their_mean_size": 33.3}, "HSE06-D3(BJ) against r²SCAN+rVV10": {"on_each_member's_sign": {"agree": 3, "disagree": 0}, "on_each_pair's_order": {"agree": 2, "disagree": 0, "too_close_to_tell": 1}, "mean_difference": -0.0433, "mean_absolute_difference_as_percent_of_the_mean_size": 7.8, "mean_absolute_difference_in_changes_between_members_as_percent_of_their_mean_size": 33.3}, "ωB97M-V against r²SCAN+rVV10": {"on_each_member's_sign": {"agree": 3, "disagree": 0}, "on_each_pair's_order": {"agree": 2, "disagree": 0, "too_close_to_tell": 1}, "mean_difference": -0.0867, "mean_absolute_difference_as_percent_of_the_mean_size": 15.6, "mean_absolute_difference_in_changes_between_members_as_percent_of_their_mean_size": 22.2}}}, {"quantity": "the energy of the fastest reaction's top on the full layer, from the reactants, in eV", "methods_and_checks": ["Plane-wave PAW DFT on slabs in the DFT code. Learned potentials proposed the structures, r²SCAN+rVV10 converged them, and any other method is a single point on those. Energies have no zero-point terms. Each member has the fastest of its searched reactions, by transition-state theory at 250 °C and 10 Pa, so the sort can change along the series. A product can fall back until its by-product leaves, or until a further step uses it up, which is assumed to take a second. An H atom that splits off an arriving molecule on a metal is assumed not to return. The layer is one packing in a small periodic cell, on an ideal slab, and a missing molecule repeats in every cell. A real layer has a range of gaps, and boundaries and dirt, and can spread aside to make room. A co-reactant can also change it, as by hydrolysing a silane's remaining ligands. So these numbers don't say whether a real film grows. No barrier in a layer has been checked against a measurement. Forty cases on layers were searched again, from another seed and with twice the effort. In r²SCAN+rVV10, 76 bound states moved by 0.06 eV on average (5% of the binding), and three were lower by 0.2 to 0.9 eV. 126 reactions' tops moved by 0.15 eV (13% of their mean distance from the gas's level): 12 were lower by 0.2 to 1.3 eV, and 14 higher by 0.2 to 1.0. So the fastest rate at 250 °C moved over a hundredfold on 17 of 75 faces. Both searches share their potentials and their rules for sites, and can miss the same path. These are calculated steps on ideal slabs, and no forecast of whether or where a film grows, even where the methods agree. A rule that we built on such steps called 22 of 50 published cases of selective deposition rightly (44%), where always saying “no selectivity” gets 25."], "members": [{"member": "BuSH [butanethiol]", "note": "O–H* + InCp → O–In* + CpH. Somewhere on its path other bonds changed too, or an inhibitor was pushed up.", "r²SCAN+rVV10": 0.28, "rev-vdW-DF2": 0.3, "optB88-vdW": 0.11, "HSE06-D3(BJ)": 0.24, "ωB97M-V": 0.43}, {"member": "SiMe₃(NMe₂) [(dimethylamino)trimethylsilane]", "note": "O–H* + InCp → O–In* + CpH.", "r²SCAN+rVV10": 0.56, "rev-vdW-DF2": 0.64, "optB88-vdW": 0.32, "HSE06-D3(BJ)": 0.41, "ωB97M-V": 0.65}, {"member": "aniline", "note": "O–H* + InCp → O–In* + CpH.", "r²SCAN+rVV10": 1.56, "rev-vdW-DF2": 1.68, "optB88-vdW": 1.44, "HSE06-D3(BJ)": 1.48, "ωB97M-V": 1.68}], "agreement": {"margin": 0.1, "all methods": {"on_each_member's_sign": {"agree": 3, "disagree": 0}, "on_each_pair's_order": {"agree": 3, "disagree": 0}}, "rev-vdW-DF2 against r²SCAN+rVV10": {"on_each_member's_sign": {"agree": 3, "disagree": 0}, "on_each_pair's_order": {"agree": 3, "disagree": 0}, "mean_difference": 0.0733, "mean_absolute_difference_as_percent_of_the_mean_size": 9.2, "mean_absolute_difference_in_changes_between_members_as_percent_of_their_mean_size": 7.8}, "optB88-vdW against r²SCAN+rVV10": {"on_each_member's_sign": {"agree": 3, "disagree": 0}, "on_each_pair's_order": {"agree": 3, "disagree": 0}, "mean_difference": -0.177, "mean_absolute_difference_as_percent_of_the_mean_size": 22.1, "mean_absolute_difference_in_changes_between_members_as_percent_of_their_mean_size": 9.4}, "HSE06-D3(BJ) against r²SCAN+rVV10": {"on_each_member's_sign": {"agree": 3, "disagree": 0}, "on_each_pair's_order": {"agree": 3, "disagree": 0}, "mean_difference": -0.09, "mean_absolute_difference_as_percent_of_the_mean_size": 11.3, "mean_absolute_difference_in_changes_between_members_as_percent_of_their_mean_size": 8.6}, "ωB97M-V against r²SCAN+rVV10": {"on_each_member's_sign": {"agree": 3, "disagree": 0}, "on_each_pair's_order": {"agree": 3, "disagree": 0}, "mean_difference": 0.12, "mean_absolute_difference_as_percent_of_the_mean_size": 15.0, "mean_absolute_difference_in_changes_between_members_as_percent_of_their_mean_size": 4.7}}}, {"quantity": "the whole precursor's adsorption energy on the layer with one molecule missing, in eV", "methods_and_checks": ["Plane-wave PAW DFT on slabs in the DFT code. Learned potentials proposed the structures, r²SCAN+rVV10 converged them, and any other method is a single point on those. Energies have no zero-point terms. Each member has the fastest of its searched reactions, by transition-state theory at 250 °C and 10 Pa, so the sort can change along the series. A product can fall back until its by-product leaves, or until a further step uses it up, which is assumed to take a second. An H atom that splits off an arriving molecule on a metal is assumed not to return. The layer is one packing in a small periodic cell, on an ideal slab, and a missing molecule repeats in every cell. A real layer has a range of gaps, and boundaries and dirt, and can spread aside to make room. A co-reactant can also change it, as by hydrolysing a silane's remaining ligands. So these numbers don't say whether a real film grows. No barrier in a layer has been checked against a measurement. Forty cases on layers were searched again, from another seed and with twice the effort. In r²SCAN+rVV10, 76 bound states moved by 0.06 eV on average (5% of the binding), and three were lower by 0.2 to 0.9 eV. 126 reactions' tops moved by 0.15 eV (13% of their mean distance from the gas's level): 12 were lower by 0.2 to 1.3 eV, and 14 higher by 0.2 to 1.0. So the fastest rate at 250 °C moved over a hundredfold on 17 of 75 faces. Both searches share their potentials and their rules for sites, and can miss the same path. These are calculated steps on ideal slabs, and no forecast of whether or where a film grows, even where the methods agree. A rule that we built on such steps called 22 of 50 published cases of selective deposition rightly (44%), where always saying “no selectivity” gets 25."], "members": [{"member": "BuSH [butanethiol]", "r²SCAN+rVV10": -0.52, "rev-vdW-DF2": -0.48, "optB88-vdW": -0.67, "HSE06-D3(BJ)": -0.62, "ωB97M-V": -0.61}, {"member": "SiMe₃(NMe₂) [(dimethylamino)trimethylsilane]", "r²SCAN+rVV10": -0.74, "rev-vdW-DF2": -0.61, "optB88-vdW": -0.87, "HSE06-D3(BJ)": -0.92, "ωB97M-V": -0.85}, {"member": "aniline", "r²SCAN+rVV10": -0.66, "rev-vdW-DF2": -0.5, "optB88-vdW": -0.76, "HSE06-D3(BJ)": -0.76, "ωB97M-V": -0.86}], "agreement": {"margin": 0.1, "all methods": {"on_each_member's_sign": {"agree": 3, "disagree": 0}, "on_each_pair's_order": {"agree": 1, "disagree": 0, "too_close_to_tell": 2}}, "rev-vdW-DF2 against r²SCAN+rVV10": {"on_each_member's_sign": {"agree": 3, "disagree": 0}, "on_each_pair's_order": {"agree": 1, "disagree": 0, "too_close_to_tell": 2}, "mean_difference": 0.11, "mean_absolute_difference_as_percent_of_the_mean_size": 17.2, "mean_absolute_difference_in_changes_between_members_as_percent_of_their_mean_size": 54.5}, "optB88-vdW against r²SCAN+rVV10": {"on_each_member's_sign": {"agree": 3, "disagree": 0}, "on_each_pair's_order": {"agree": 1, "disagree": 0, "too_close_to_tell": 2}, "mean_difference": -0.127, "mean_absolute_difference_as_percent_of_the_mean_size": 19.8, "mean_absolute_difference_in_changes_between_members_as_percent_of_their_mean_size": 22.7}, "HSE06-D3(BJ) against r²SCAN+rVV10": {"on_each_member's_sign": {"agree": 3, "disagree": 0}, "on_each_pair's_order": {"agree": 2, "disagree": 0, "too_close_to_tell": 1}, "mean_difference": -0.127, "mean_absolute_difference_as_percent_of_the_mean_size": 19.8, "mean_absolute_difference_in_changes_between_members_as_percent_of_their_mean_size": 36.4}, "ωB97M-V against r²SCAN+rVV10": {"on_each_member's_sign": {"agree": 3, "disagree": 0}, "on_each_pair's_order": {"agree": 2, "disagree": 0, "too_close_to_tell": 1}, "mean_difference": -0.133, "mean_absolute_difference_as_percent_of_the_mean_size": 20.8, "mean_absolute_difference_in_changes_between_members_as_percent_of_their_mean_size": 50.0}}}, {"quantity": "the energy of the fastest reaction's top on the layer with one molecule missing, from the reactants, in eV", "methods_and_checks": ["Plane-wave PAW DFT on slabs in the DFT code. Learned potentials proposed the structures, r²SCAN+rVV10 converged them, and any other method is a single point on those. Energies have no zero-point terms. Each member has the fastest of its searched reactions, by transition-state theory at 250 °C and 10 Pa, so the sort can change along the series. A product can fall back until its by-product leaves, or until a further step uses it up, which is assumed to take a second. An H atom that splits off an arriving molecule on a metal is assumed not to return. The layer is one packing in a small periodic cell, on an ideal slab, and a missing molecule repeats in every cell. A real layer has a range of gaps, and boundaries and dirt, and can spread aside to make room. A co-reactant can also change it, as by hydrolysing a silane's remaining ligands. So these numbers don't say whether a real film grows. No barrier in a layer has been checked against a measurement. Forty cases on layers were searched again, from another seed and with twice the effort. In r²SCAN+rVV10, 76 bound states moved by 0.06 eV on average (5% of the binding), and three were lower by 0.2 to 0.9 eV. 126 reactions' tops moved by 0.15 eV (13% of their mean distance from the gas's level): 12 were lower by 0.2 to 1.3 eV, and 14 higher by 0.2 to 1.0. So the fastest rate at 250 °C moved over a hundredfold on 17 of 75 faces. Both searches share their potentials and their rules for sites, and can miss the same path. These are calculated steps on ideal slabs, and no forecast of whether or where a film grows, even where the methods agree. A rule that we built on such steps called 22 of 50 published cases of selective deposition rightly (44%), where always saying “no selectivity” gets 25."], "members": [{"member": "BuSH [butanethiol]", "note": "O–H* + InCp → O–In* + CpH.", "r²SCAN+rVV10": 0.21, "rev-vdW-DF2": 0.22, "optB88-vdW": 0.0, "HSE06-D3(BJ)": 0.07, "ωB97M-V": 0.34}, {"member": "SiMe₃(NMe₂) [(dimethylamino)trimethylsilane]", "note": "O–H* + InCp → O–In* + CpH.", "r²SCAN+rVV10": 0.04, "rev-vdW-DF2": 0.13, "optB88-vdW": -0.12, "HSE06-D3(BJ)": -0.01, "ωB97M-V": 0.22}, {"member": "aniline", "note": "O–H* + InCp → O–In* + CpH.", "r²SCAN+rVV10": 0.28, "rev-vdW-DF2": 0.39, "optB88-vdW": 0.12, "HSE06-D3(BJ)": 0.17, "ωB97M-V": 0.32}], "agreement": {"margin": 0.1, "all methods": {"on_each_member's_sign": {"agree": 1, "disagree": 1, "too_close_to_tell": 1}, "on_each_pair's_order": {"agree": 0, "disagree": 0, "too_close_to_tell": 3}}, "rev-vdW-DF2 against r²SCAN+rVV10": {"on_each_member's_sign": {"agree": 2, "disagree": 0, "too_close_to_tell": 1}, "on_each_pair's_order": {"agree": 1, "disagree": 0, "too_close_to_tell": 2}, "mean_difference": 0.07, "mean_absolute_difference_as_percent_of_the_mean_size": 39.6, "mean_absolute_difference_in_changes_between_members_as_percent_of_their_mean_size": 41.7}, "optB88-vdW against r²SCAN+rVV10": {"on_each_member's_sign": {"agree": 1, "disagree": 0, "too_close_to_tell": 2}, "on_each_pair's_order": {"agree": 2, "disagree": 0, "too_close_to_tell": 1}, "mean_difference": -0.177, "mean_absolute_difference_as_percent_of_the_mean_size": 100.0, "mean_absolute_difference_in_changes_between_members_as_percent_of_their_mean_size": 20.8}, "HSE06-D3(BJ) against r²SCAN+rVV10": {"on_each_member's_sign": {"agree": 1, "disagree": 0, "too_close_to_tell": 2}, "on_each_pair's_order": {"agree": 1, "disagree": 0, "too_close_to_tell": 2}, "mean_difference": -0.1, "mean_absolute_difference_as_percent_of_the_mean_size": 56.6, "mean_absolute_difference_in_changes_between_members_as_percent_of_their_mean_size": 37.5}, "ωB97M-V against r²SCAN+rVV10": {"on_each_member's_sign": {"agree": 2, "disagree": 0, "too_close_to_tell": 1}, "on_each_pair's_order": {"agree": 1, "disagree": 0, "too_close_to_tell": 2}, "mean_difference": 0.117, "mean_absolute_difference_as_percent_of_the_mean_size": 66.0, "mean_absolute_difference_in_changes_between_members_as_percent_of_their_mean_size": 58.3}}}]}